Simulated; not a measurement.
{"defect": "a dangling bond on As, backed by three Ga", "place": "0.9 Å into the GaAs from interface 1, the upper (110) face of GaAs under HfO₂", "stack": "HfO₂ on GaAs(110)", "series": ["the dangling bonds of one stack, in a stack of HfO₂ on GaAs(110)"], "model": "The clean cell has 217 atoms and is 11.3 × 12.0 Å in the plane. It repeats 16 Å of GaAs and 11 Å of amorphous HfO₂, with no vacuum. The cell is a periodic stack of 16 Å of GaAs(110), at its own r²SCAN lattice in the plane, and 11 Å of amorphous HfO₂, of about 9.7 g/cm³. The channel's two faces have 10 As–Hf, 10 Ga–O, 2 Ga–H and 2 As–H bonds. The film has just enough oxygen to close every shell. The learned potentials NEP89 and PET-MAD melted the film and cooled it over about 160 ps, with restraints that kept the faces' chosen bonds, the layers and a small dipole, and kept it from crystallising. It was chosen from several such quenches for a clean gap and a weak field in the channel, in r²SCAN. r²SCAN made and undid 12 defects in it, to let it settle, and relaxed its atoms and its period. A real interface has many local structures, and this is only one model. Its faces' As was allowed to bond to the film's metal but not to O, which sets a large dipole. One As atom there is threefold. In HSE06 the film's bands, and probably its defects' levels with them, lie 1.1 eV lower against the channel than on a cation-terminated (001) face, and the barrier for electrons is 1.0 eV in place of 2.1.", "method": "Plane-wave PAW DFT in our DFT code, with waves that fade out about a cutoff of 510 eV and end at 561, the one k-point (¼, ¼, ¼) and 0.01 eV of Gaussian smearing. The meta-GGA r²SCAN and the screened hybrid HSE06 each relaxed all the atoms, at a fixed lattice. The learned potential PET-MAD, which knows no charge, relaxed 10 starts near this site and proposed 3 forms. Rough neutral single points, and then the relaxed states' orbitals, suggested which charges could be stable with the Fermi level between about -1.6 and 2.1 eV on HSE06's scale below. No charge past ±4 was tried, nor past ±2 in a cell that differs from the clean one only by an O atom or an added H. r²SCAN relaxed the likeliest forms, and some that were built by rule, with the charge +1, 0 or −1. HSE06 relaxed the lowest of them and further starts, with the charge 0 or −1. Each charge's lowest state was then solved again, in every functional, with a free spin and a search for lower electronic states. A charge counts only if it stays at the defect. Its periodic images are removed by this study's own solution of Komsa and Pasquarello's model, with a Gaussian charge and a fitted dipole between layers of calculated permittivity, lined up at the far atoms. As a check, HSE06 relaxed each state again in a cell of twice the area, without that search. A layer's band edges are calculated apart, in the same functional on a k-mesh, and lined up by the potential at its inner atoms. They are the bulk material's, and lack a thin layer's confinement, though a monolayer's are those of the lone sheet. A crystal's have r²SCAN's shift from spin–orbit coupling, which nothing else has, and a glass's lie in the tails of its bands. No energy has vibrations or temperature.", "known_errors": "Against 10 measured levels of dangling bonds at Si and SiC under SiO₂, HSE06 was 0.58 eV off on average (28% of the gap). That failed our check, as it did no better between like cases than predicting no change. On Si its +1/0 levels were on average 0.31 eV too low (28%), and its 0/−1 levels 0.13 eV too high (12%). On SiC those of a C adatom over a second-layer C, which may not be the measured centre, were 2.01 eV too high (62%). Against 46 measured levels of main-group defects in bulk crystals, placed in the middle of such stacks' channels, HSE06 gave a value for 43, and was 0.13 eV off on average (7% of the gap). That missed our marks, but beat predicting no change between like cases. Against 24 measured levels of transition metals placed likewise, HSE06 was 0.18 eV off on average (13% of the gap). That passed our check. Against 9 measured levels in insulators, which are less surely assigned, HSE06 gave a value for 7, and was 0.54 eV off on average (8% of the insulator's calculated gap), mostly too low. That missed our marks, but beat predicting no change between like cases. Against 36 measured valence offsets at insulators, HSE06 was 0.73 eV off on average (36% of their size), mostly too low. That missed our marks, but beat predicting no change between like cases. HSE06's isotropic hyperfine couplings were a median of 22% from 9 measured ones. That missed our marks, but beat predicting no change between like cases. This stack's HSE06 barrier for holes from GaAs into amorphous HfO₂, as a mean over its interfaces, is 0.92 eV (38%) over the median of 3 laboratories' measurements, which span 0.8 eV. This stack's HSE06 barrier for electrons from the valence edge of GaAs into amorphous HfO₂, as a mean over its interfaces, is 1.04 eV (32%) under one laboratory's measurement. A 4×4 k-mesh moved r²SCAN's formation energies of seven defects by up to 0.03 eV (about 1%) in a stack on Si that is 12 Å wide, and a Si vacancy's by 0.18 eV (about 5%) in one of 11 Å. The search for forms had one round unless the method says two, and it can miss a lower one, above all in a glass. After one round, a harder search put some charge over 0.1 eV lower in r²SCAN in 18 of 70 random defects, by 0.55 eV on average (19% of those formation energies) and up to 1.3. After two, a third round did so in 8 of 50 others, by 0.47 eV on average (23% of those formation energies) and up to 1.0. A state with fewer than two unpaired electrons had our DFT code's light search for lower electronic states, and its standard one lowered none of 180 such states. In 139 defects, VASP's r²SCAN levels on the same structures differed by 0.02 eV on average (0.8% of the first layer's HSE06 gap).", "notes": ["It was made by taking an H atom off, so its formation energy counts from the passivated site.", "None of the other charges that were tried gave HSE06 a deep level in that range. This cell can't show a shallow level."], "conventions": "Edges, levels and orbitals count from each functional's own valence edge of GaAs, where that layer comes nearest to the defect. A formation energy has the Fermi level there, and exchanges atoms with H₂ molecules. Atoms keep their numbers in the clean stack. The near atoms' places count from the defect's centre, with z across the layers. Each is at its periodic image nearest that, so a bond may cross the cell's edge. An IAO charge is an atom's charge in our DFT code's intrinsic atomic orbitals.", "the_site_in_the_clean_stack_in_HSE06": {"atoms": [{"atom": "H101", "bonds_angstrom": ["As 1.514"], "iao_charge": 0.0}, {"atom": "As93", "bonds_angstrom": ["H 1.514", "Ga 2.440", "Ga 2.474", "Ga 2.525"], "bond_angles_degrees": [98.3, 102.8, 109.1, 109.7, 113.3, 120.9], "iao_charge": -0.06}]}, "band_edges_eV": {"HSE06": {"GaAs": {"valence": 0.0, "conduction": 1.25}, "amorphous HfO₂": {"valence": -3.48, "conduction": 2.07}}, "HISS": {"GaAs": {"valence": 0.0, "conduction": 1.62}, "amorphous HfO₂": {"valence": -3.94, "conduction": 2.42}}, "TASK": {"GaAs": {"valence": 0.0, "conduction": 1.56}, "amorphous HfO₂": {"valence": -3.13, "conduction": 2.19}}, "r²SCAN": {"GaAs": {"valence": 0.0, "conduction": 0.85}, "amorphous HfO₂": {"valence": -2.94, "conduction": 1.51}}, "G₀W₀ from HSE06, in the bulk crystal, on HSE06's scale, with no like correction to the defect's levels": {"known_error": "G₀W₀'s edges aren't shown to be better than the hybrids'. It has no vertex terms or vibrations, its gap of Si is 1.41 eV, or 26% over the 1.12 measured at room temperature, and a start from r²SCAN made seven crystals' gaps 6 to 15% narrower.", "GaAs": {"valence": -0.58, "conduction": 0.91}}}, "lowest held charges as the Fermi level rises through the gap of GaAs": {"HSE06": ["−1"], "HISS": ["−1"], "TASK": ["−1"], "r²SCAN": ["−1"]}, "charge_states": [{"charge": "−1", "formation_energy_eV": {"HSE06": 0.13, "HISS": 0.33, "r²SCAN": -0.09}, "in_HSE06": {"net_spin_moment_mu_B": 0, "atoms": [{"atom": "As93", "bonds_angstrom": {"Ga88": 2.409, "Ga82": 2.473, "Ga85": 2.475, "Hf131": 2.849}, "bond_angles_degrees": [85.1, 95.9, 101.9, 104.5, 115.5, 153.3], "iao_charge": -0.33, "iao_charge_in_the_clean_stack": -0.06}], "new_bonds_angstrom": {"As93–Hf131": 2.85}, "largest_move_of_a_host_atom_angstrom": {"within 5 Å": 0.36, "beyond": 0.18}, "included_correction_for_periodic_images_eV": 0.04, "near_atoms_angstrom": {"As93": [0.0, 0.0, 0.0], "Ga88": [1.19, -2.1, -0.02], "Ga82": [-1.38, -0.05, -2.05], "Ga85": [1.39, 2.01, -0.37], "Hf131": [0.37, -0.09, 2.82], "O98": [1.52, -1.74, 1.91], "O173": [-0.94, 1.45, 2.83], "O171": [-1.46, -1.06, 3.08], "O100": [-2.95, 1.79, 1.42], "O97": [2.56, 2.74, 0.84], "As92": [-0.24, 3.84, -0.13], "As83": [-2.9, 1.84, -2.09], "As73": [2.79, -2.16, -1.95], "As68": [0.01, -0.14, -4.09], "As77": [2.93, 1.81, -2.21], "As79": [-2.63, -2.16, -2.31], "As95": [-0.12, -4.17, 0.1]}}, "change of HSE06's formation energy in a cell of twice the area, eV": 0.01}], "charges_tried_and_not_held": {"HSE06": {"0": "a hole lay in the stack's own filled states, wholly or in part"}, "r²SCAN": {"+1": "a hole lay in the stack's own filled states, wholly or in part", "0": "a hole lay in the stack's own filled states, wholly or in part"}}, "agreement_of_the_functionals": {"formation_energies_of_one_sign": "0 of 1"}, "run_times": ["r²SCAN relaxation in our DFT code, 3 runs (216 to 217 atoms): 143 to 202 s each on 16 vCPUs (AMD EPYC).", "search of the defect's forms with the learned potential PET-MAD (216 atoms): 133 s on 16 vCPUs (AMD EPYC).", "r²SCAN single point with a search for lower states in our DFT code, 2 runs (216 to 217 atoms): 193 to 282 s each on 32 vCPUs (AMD EPYC, Intel Xeon).", "r²SCAN rough single points on the proposed forms in our DFT code (216 atoms): 114 s on 16 vCPUs (AMD EPYC).", "r²SCAN relaxation in our DFT code (216 atoms): 271 s on 32 vCPUs (AMD EPYC).", "HSE06 relaxation in our DFT code (217 atoms): 416 s on 32 vCPUs (AMD EPYC).", "HSE06 single point with a search for lower states in our DFT code (217 atoms): 73 s on one H100.", "HSE06 relaxation in our DFT code (216 atoms): 23 s on one H200.", "HSE06 relaxation in our DFT code (216 atoms): 62 s on one H100.", "HSE06 single point with a search for lower states in our DFT code (216 atoms): 69 s on one H200.", "HISS single point with a search for lower states in our DFT code (216 atoms): 91 s on one H100.", "HISS single point with a search for lower states in our DFT code (217 atoms): 97 s on one H200.", "TASK single point with a search for lower states in our DFT code (216 atoms): 201 s on 32 vCPUs (AMD EPYC).", "TASK single point with a search for lower states in our DFT code (217 atoms): 24 s on one H200.", "HSE06 relaxation in our DFT code, 2 runs (433 to 434 atoms): 2,666 to 2,775 s each on 60 vCPUs (AMD EPYC)."]}